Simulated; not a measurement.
{"step": "SiClN(C(CH3)(NCH3))(CH3)* → Me-amd* + SiCl*", "abbreviations": {"Me-amd": "N,N'-dimethylacetamidinate, C4H9N2"}, "face": "ScSi(010)", "about": "Part of a network of reactions for the thermal atomic layer deposition of ScSi on itself. The slab was cut from the crystal at rev-vdW-DF2's lattice (a = 3.975, b = 9.870, c = 3.658 Å), and is 7.6 Å thick, with its lowest 50% of atoms held and Sc and Si outermost. In rev-vdW-DF2 it had the lowest surface energy of 26 endings of 9 low-index faces that aren't polar, each in its smallest cell, at chemical potentials midway between those of the film's equilibria with its two neighbouring solids. In rev-vdW-DF2's tests of this slab with Cl, CO and an adatom, a finer k-mesh than the energies' moved an energy of adsorption by up to 0.01 eV (0.6%), a wider cell (where the site was the same) by 0.007 eV (0.3%), and more held layers by 0.02 eV (1.1%), where the percentages are of those energies' mean size. Its low work function can bring the program's warning of density in the vacuum, but 7.5 Å more vacuum moved the energies of HN(CH₃)₂, CH₃ and Br by at most 0.001 eV (0.1% of their binding).", "method": "Plane-wave PAW DFT in our DFT code. rev-vdW-DF2 made the structures and vibrations, from starts that learned potentials proposed, and r²SCAN+rVV10, optB88-vdW and RPBE are single points on those structures. optB88-vdW is close kin to rev-vdW-DF2, so their agreement shows little, and RPBE has no dispersion, so it binds large fragments too weakly. A star marks what is adsorbed. Each fragment is alone in its cell on a clean face, where a film that grows is crowded and rough. Energies are electronic, with no zero-point energy unless they say so. The slab is Sc32Si32, with its lowest 32 atoms held, in a cell of 1.16 nm² by 25 Å, with a dipole correction. Its k-mesh is 2×2 shifted for structures and 3×3 for energies, which are extrapolated from a Gaussian smearing of 0.2 eV. Each energy had a search for lower electronic states. rev-vdW-DF2's also tested for a magnet, and the other methods have spin only where it found one. Wavenumbers are with the slab held still, so by the reduced mass the stretch of a bond to one of its atoms is too low, by up to about half where that atom is much the lighter. Reactants and products are each at their lowest found, and apart, from runs that aren't among those timed here. Atoms count as bonded within 1.22 times the sum of their covalent radii plus 0.1 Å, and hollows of different stacking aren't told apart.", "search": "The learned potential PET-MAD began 18 scans and 40 guesses with the bonds half made, and refined the lowest. Another learned potential climbed from 32 copies of the lowest tops. A second search began from a low pose of SiClN(C(CH3)(NCH3))(CH3)* that DFT had relaxed, and DFT also tried pulling that apart. DFT tried 2 of the lowest paths, and a lower one may exist. Moves between sites and conformers are taken to be faster than the step. One calculator jumped between all these structures, which is the likely cause of any warning on its trajectory's energy.", "known_errors": ["Against 15 barriers of small molecules on Ru, Rh, Ir and NiAl, derived from measurements (three are those of functionals that match molecular beams, one of them RPBE), the mean absolute error was 0.41 eV (46% of the mean size) in rev-vdW-DF2, 0.50 (55%) in r²SCAN+rVV10, 0.35 (39%) in optB88-vdW and 0.16 (18%) in RPBE. On average rev-vdW-DF2 put the 7 from the gas 0.56 eV (77%) too low, the 5 splittings on the surface 0.29 eV (31%) too low and the 3 recombinations 0.28 eV (22%) too high. In rev-vdW-DF2, 29 differences between them of over 0.2 eV (0.87 on average) were 58% off, and 86% had the right sign. So rev-vdW-DF2 missed our pass mark (0.2 eV and 25%, with differences under 50% off and 85% right in sign). RPBE met it. Trends between faces are barely tested. No measured case had a halogen, a precursor or a large ligand, or was on Mo or a silicide.", "A random 162 steps were searched again on PET-MAD alone, about three times as hard and from another seed. In rev-vdW-DF2 its top was over 0.1 eV lower (about 14% of a typical barrier) in 24, and that much higher in 11. Only 10 of the lower ones were converged saddles that lead to the products, and those were at most 0.5 eV lower.", "As a test of the program alone, VASP made r²SCAN+rVV10 single points on the same structures for 1099 steps of smaller fragments without spin. Its barriers differed from our DFT code's by a mean 0.004 eV (0.6% of their mean size), and by at most 0.03."], "outcome": "The top is a saddle that was converged on DFT's forces, with a negative curvature along its mode. DFT relaxations from its two sides gave the structures before and after it. Those could stop at 0.05 eV/Å, so either may be a shelf and no true minimum.", "top_above_the_reactants_eV": {"optB88-vdW": 0.61, "RPBE": 0.24}, "reaction_energy_eV": {"rev-vdW-DF2": -1.05, "r²SCAN+rVV10": -1.14, "optB88-vdW": -1.07, "RPBE": -1.43, "range": "0.38 eV, 32% of their mean size (0.09 eV without RPBE)", "signs": "agree"}, "rates": {"about": "By transition-state theory, at kT/h over the highest in free energy of the top and the two sides, with no tunnelling, diffusion or count of equivalent paths. Where two fragments meet, a constant is per site, and is to be multiplied by both coverages. The adsorbate's atoms vibrate harmonically on a rigid slab, with imaginary modes and those under 50 cm⁻¹ raised to that, which understates the entropy of what is loosely bound.", "°C": [200, 300, 400], "forward": {"rev-vdW-DF2_zero_point_change_to_the_top_eV": 0.03, "rev-vdW-DF2_prefactor_over_the_top_at_300_°C_per_s": "1.5e+13", "log10_rate_constant_per_s": {"rev-vdW-DF2": [6.6, 7.8, 8.6], "r²SCAN+rVV10": [6.6, 7.8, 8.6], "optB88-vdW": [6.4, 7.6, 8.5], "RPBE": [10.3, 10.8, 11.2], "range": [3.9, 3.2, 2.7], "range_without_RPBE": [0.2, 0.2, 0.1]}}, "backward": {"rev-vdW-DF2_zero_point_change_to_the_top_eV": 0.01, "rev-vdW-DF2_prefactor_over_the_top_at_300_°C_per_s": "9.5e+11", "log10_rate_constant_per_s": {"rev-vdW-DF2": [-5.6, -2.5, -0.4], "r²SCAN+rVV10": [-6.6, -3.4, -1.1], "optB88-vdW": [-6.0, -2.8, -0.6], "RPBE": [-5.9, -2.8, -0.6], "range": [1.0, 0.9, 0.7], "range_without_RPBE": [1.0, 0.9, 0.7]}}}, "in_rev-vdW-DF2": {"apart": {"SiClN(C(CH3)(NCH3))(CH3)*": "N to 1 Sc (×2); C to 2 Sc; Si to 3 Sc and 1 Si; Cl to 1 Sc", "Me-amd*": "N to 1 Sc (×2)", "SiCl*": "Si to 2 Sc and 1 Si; Cl to 2 Sc"}, "along_the_path": {"before": {"eV_against_the_top_on_the_structures_mesh": -0.11, "parting_N11–Si16_Å": 1.99, "bonded": "N to 1 Sc (×2); C to 1 Sc; Si to 3 Sc and 1 Si"}, "top": {"eV_against_the_top_on_the_structures_mesh": 0.0, "parting_N11–Si16_Å": 2.46, "bonded": "N to 1 Sc (×2); C to 1 Sc; Si to 3 Sc and 1 Si"}, "after": {"eV_against_the_top_on_the_structures_mesh": -0.37, "parting_N11–Si16_Å": 3.9, "bonded": "C to 1 Sc; N to 1 Sc (×2); Si to 2 Sc and 1 Si"}}, "at_the_top": {"bonds_to_the_slab_Å": {"N5–Sc(s)": [2.21], "N11–Sc(s)": [2.23], "C12–Sc(s)": [2.71], "Si16–Si(s)": [2.51], "Si16–Sc(s)": [2.73, 2.82, 3.28]}, "own_bonds_Å": {"C1–N5": 1.46, "N5–C6": 1.32, "C6–C7": 1.5, "C6–N11": 1.36, "N11–C12": 1.47, "Si16–Cl17": 2.27}, "bader_charge_e": -1.45, "bader_charges_e": {"C1": 0.32, "N5": -1.22, "C6": 1.01, "C7": 0.01, "N11": -1.21, "C12": 0.27, "Si16": 0.02, "Cl17": -0.75}, "work_function_eV": {"clean": 2.93, "with_it": 3.56}, "d_band_centre_of_the_bonded_atoms_when_clean_eV": 1.38, "largest_move_of_a_slab_atom_Å": 0.33, "wavenumbers_cm-1": "157i 38 57 78 95 101 122 127 151 169 182 202 213 236 260 298 331 356 400 509 551 592 804 934 999 1019 1059 1073 1103 1126 1145 1327 1355 1379 1388 1401 1418 1422 1446 1455 1503 1508 2792 2890 2925 2949 2950 2970 2973 2996 3078", "structure_Å": "C1 0.00 0.00 3.09; H2 -0.71 -0.77 3.44; H3 0.73 -0.52 2.45; H4 0.54 0.40 3.97; N5 -0.63 1.06 2.31; C6 -1.45 1.91 2.92; C7 -1.90 1.71 4.34; H8 -3.00 1.68 4.39; H9 -1.52 0.79 4.78; H10 -1.57 2.57 4.95; N11 -1.87 3.01 2.24; C12 -2.79 3.92 2.95; H13 -3.11 4.74 2.26; H14 -2.29 4.45 3.78; H15 -3.70 3.42 3.31; Si16 0.19 4.24 1.76; Cl17 0.39 4.43 4.01; Sc(s) 0.03 1.09 0.21; Sc(s) -2.67 3.66 0.25; Si(s) -0.16 3.67 -0.66; Sc(s) -0.38 6.32 0.08; Sc(s) 2.43 3.68 0.14"}}, "run_times": ["a search for a fragment's poses with the learned potential PET-MAD (81 atoms): 953 s on 16 vCPUs (Intel Xeon).", "a search for a step's saddles with the learned potential PET-MAD, 2 runs (81 atoms): 975 to 1,760 s each on 16 vCPUs (Intel Xeon).", "rev-vdW-DF2 search for a saddle and its ends in our DFT code, with the learned potential PET-MAD choosing the steps, 4 runs (81 atoms): 418 to 5,934 s each on 16 vCPUs (AMD EPYC, Intel Xeon).", "rev-vdW-DF2 relaxation of a slab in our DFT code (64 atoms): 66 s on 16 vCPUs (Intel Xeon).", "rev-vdW-DF2 single point on a slab in our DFT code, with a search for lower electronic states, 3 runs (64 to 81 atoms): 26 to 242 s each on 16 vCPUs (AMD EPYC, Intel Xeon).", "r²SCAN+rVV10 single point on a slab in our DFT code, with a search for lower electronic states, 2 runs (64 to 81 atoms): 99 to 264 s each on 16 vCPUs (AMD EPYC, Intel Xeon).", "optB88-vdW single point on a slab in our DFT code, with a search for lower electronic states, 2 runs (64 to 81 atoms): 34 to 52 s each on 16 vCPUs (AMD EPYC).", "RPBE single point on a slab in our DFT code, with a search for lower electronic states, 2 runs (64 to 81 atoms): 27 to 48 s each on 16 vCPUs (AMD EPYC, Intel Xeon).", "searches for saddles and their ends with a learned potential, and not DFT (81 atoms): 42 s on one shared H100.", "rev-vdW-DF2 force constants of an adsorbate by finite differences in our DFT code, 3 runs (81 atoms): 467 to 1,254 s each on 16 vCPUs (AMD EPYC, Intel Xeon)."]}